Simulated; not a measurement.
{"series": "Ions by the loss of H from MH2(OtBu), in the gas", "what_changes": "the central atom, M", "about": "These values are gathered from the members' own records, and the series may have further members that aren't given here. A pair of members is compared in the methods that have both. The methods disagree on it if two put it in opposite orders, each by more than any stated margin, and it's otherwise too close to tell if one is within that margin. Signs are counted likewise. A percentage is null where the mean size is within the margin. Agreement between methods doesn't show that they're right.", "quantities": [{"quantity": "the threshold at 0 K of dissociative attachment, with the electron on what is lost, in eV", "methods_and_checks": ["A threshold is the least energy that an electron has to bring for the parts at rest, with no barrier or resonance calculated, and a negative one means that the step gives out energy. Single points in PySCF, in a triple-zeta basis with diffuse functions (quadruple zeta for CCSD(T)), on ωB97X-D3(BJ) structures, with a shared spin–orbit shift and, unless the value is vertical, zero-point energy. A member may never have been made. Each ion has the lowest form that any start reached. Other isomers weren't searched for, and may lie lower. Thresholds of attachment aren't checked against measurements."], "members": [{"member": "e⁻ + BH2(OtBu) → BH(OtBu) + H⁻", "ωB97M-V": 3.67, "PBE0-D3(BJ)": 3.61, "r²SCAN-D4": 3.48, "B2GP-PLYP-D3(BJ)": 3.8, "CCSD(T)": 3.67}, {"member": "e⁻ + AlH2(OtBu) → AlH(OtBu) + H⁻", "ωB97M-V": 2.89, "PBE0-D3(BJ)": 2.77, "r²SCAN-D4": 2.71, "B2GP-PLYP-D3(BJ)": 2.99, "CCSD(T)": 2.87}, {"member": "e⁻ + GaH2(OtBu) → GaH(OtBu) + H⁻", "ωB97M-V": 2.57, "PBE0-D3(BJ)": 2.6, "r²SCAN-D4": 2.52, "B2GP-PLYP-D3(BJ)": 2.76, "CCSD(T)": 2.66}, {"member": "e⁻ + SiH2(OtBu) → SiH(OtBu) + H⁻", "ωB97M-V": 1.43, "PBE0-D3(BJ)": 1.83, "r²SCAN-D4": 1.89, "B2GP-PLYP-D3(BJ)": 1.82, "CCSD(T)": 1.58}, {"member": "e⁻ + PH2(OtBu) → PH(OtBu) + H⁻", "ωB97M-V": 2.48, "PBE0-D3(BJ)": 2.51, "r²SCAN-D4": 2.4, "B2GP-PLYP-D3(BJ)": 2.63, "CCSD(T)": 2.51}, {"member": "e⁻ + AsH2(OtBu) → AsH(OtBu) + H⁻", "ωB97M-V": 2.12, "PBE0-D3(BJ)": 2.21, "r²SCAN-D4": 2.11, "B2GP-PLYP-D3(BJ)": 2.3, "CCSD(T)": 2.19}, {"member": "e⁻ + SbH2(OtBu) → SbH(OtBu) + H⁻", "ωB97M-V": 1.92, "PBE0-D3(BJ)": 2.02, "r²SCAN-D4": 1.92, "B2GP-PLYP-D3(BJ)": 2.1, "CCSD(T)": 1.99}], "agreement": {"margin": 0.05, "all methods": {"on_each_member's_sign": {"agree": 7, "disagree": 0}, "on_each_pair's_order": {"agree": 20, "disagree": 0, "too_close_to_tell": 1}}, "PBE0-D3(BJ) against ωB97M-V": {"on_each_member's_sign": {"agree": 7, "disagree": 0}, "on_each_pair's_order": {"agree": 21, "disagree": 0}, "mean_difference": 0.0671, "mean_absolute_difference_as_percent_of_the_mean_size": 4.9, "mean_absolute_difference_in_changes_between_members_as_percent_of_their_mean_size": 21.3}, "r²SCAN-D4 against ωB97M-V": {"on_each_member's_sign": {"agree": 7, "disagree": 0}, "on_each_pair's_order": {"agree": 20, "disagree": 0, "too_close_to_tell": 1}, "mean_difference": -0.00714, "mean_absolute_difference_as_percent_of_the_mean_size": 5.7, "mean_absolute_difference_in_changes_between_members_as_percent_of_their_mean_size": 26.1}, "B2GP-PLYP-D3(BJ) against ωB97M-V": {"on_each_member's_sign": {"agree": 7, "disagree": 0}, "on_each_pair's_order": {"agree": 21, "disagree": 0}, "mean_difference": 0.189, "mean_absolute_difference_as_percent_of_the_mean_size": 7.7, "mean_absolute_difference_in_changes_between_members_as_percent_of_their_mean_size": 11.2}, "CCSD(T) against ωB97M-V": {"on_each_member's_sign": {"agree": 7, "disagree": 0}, "on_each_pair's_order": {"agree": 21, "disagree": 0}, "mean_difference": 0.0557, "mean_absolute_difference_as_percent_of_the_mean_size": 2.5, "mean_absolute_difference_in_changes_between_members_as_percent_of_their_mean_size": 8.0}}}, {"quantity": "the threshold at 0 K of dissociative ionisation, in eV", "methods_and_checks": ["A threshold is the least energy that an electron has to bring for the parts at rest, with no barrier or resonance calculated, and a negative one means that the step gives out energy. Single points in PySCF, in a triple-zeta basis with diffuse functions (quadruple zeta for CCSD(T)), on ωB97X-D3(BJ) structures, with a shared spin–orbit shift and, unless the value is vertical, zero-point energy. A member may never have been made. Each ion has the lowest form that any start reached. Other isomers weren't searched for, and may lie lower. The check that follows covers only the members that are marked as within it. On 16 measured thresholds of dissociative ionisation (of halomethanes, three hydrides and three carbonyls), ωB97M-V is off by a mean of 0.25 eV (2.1%), which passes the limit of 3% that was set beforehand, as do its trends."], "members": [{"member": "e⁻ + BH2(OtBu) → BH(OtBu)⁺ + H + 2 e⁻", "ωB97M-V": 10.06, "PBE0-D3(BJ)": 10.09, "r²SCAN-D4": 10.08, "B2GP-PLYP-D3(BJ)": 9.99, "CCSD(T)": 10.17}, {"member": "e⁻ + AlH2(OtBu) → AlH(OtBu)⁺ (rearranged) + H + 2 e⁻", "note": "AlH(OtBu)⁺ has 1 new Al–C contact at a bonding distance (2.26 Å). So this value isn't comparable with an intact ion's.", "ωB97M-V": 10.1, "PBE0-D3(BJ)": 9.99, "r²SCAN-D4": 10.06, "B2GP-PLYP-D3(BJ)": 10.1, "CCSD(T)": 10.21}, {"member": "e⁻ + GaH2(OtBu) → GaH(OtBu)⁺ + H + 2 e⁻", "ωB97M-V": 10.01, "PBE0-D3(BJ)": 9.89, "r²SCAN-D4": 9.97, "B2GP-PLYP-D3(BJ)": 9.94, "CCSD(T)": 10.09}, {"member": "e⁻ + SiH2(OtBu) → SiH(OtBu)⁺ + H + 2 e⁻", "ωB97M-V": 10.24, "PBE0-D3(BJ)": 10.29, "r²SCAN-D4": 10.31, "B2GP-PLYP-D3(BJ)": 10.22, "CCSD(T)": 10.4}, {"member": "e⁻ + PH2(OtBu) → PH(OtBu)⁺ + H + 2 e⁻", "ωB97M-V": 10.53, "PBE0-D3(BJ)": 10.58, "r²SCAN-D4": 10.58, "B2GP-PLYP-D3(BJ)": 10.47, "CCSD(T)": 10.6}, {"member": "e⁻ + AsH2(OtBu) → AsH(OtBu)⁺ + H + 2 e⁻", "ωB97M-V": 10.38, "PBE0-D3(BJ)": 10.36, "r²SCAN-D4": 10.37, "B2GP-PLYP-D3(BJ)": 10.26, "CCSD(T)": 10.41}, {"member": "e⁻ + SbH2(OtBu) → SbH(OtBu)⁺ + H + 2 e⁻", "ωB97M-V": 10.11, "PBE0-D3(BJ)": 10.04, "r²SCAN-D4": 10.06, "B2GP-PLYP-D3(BJ)": 9.94, "CCSD(T)": 10.07}], "agreement": {"margin": 0.05, "all methods": {"on_each_member's_sign": {"agree": 7, "disagree": 0}, "on_each_pair's_order": {"agree": 15, "disagree": 1, "too_close_to_tell": 5}}, "PBE0-D3(BJ) against ωB97M-V": {"on_each_member's_sign": {"agree": 7, "disagree": 0}, "on_each_pair's_order": {"agree": 17, "disagree": 0, "too_close_to_tell": 4}, "mean_difference": -0.0271, "mean_absolute_difference_as_percent_of_the_mean_size": 0.6, "mean_absolute_difference_in_changes_between_members_as_percent_of_their_mean_size": 39.7}, "r²SCAN-D4 against ωB97M-V": {"on_each_member's_sign": {"agree": 7, "disagree": 0}, "on_each_pair's_order": {"agree": 17, "disagree": 0, "too_close_to_tell": 4}, "mean_difference": 0.0, "mean_absolute_difference_as_percent_of_the_mean_size": 0.4, "mean_absolute_difference_in_changes_between_members_as_percent_of_their_mean_size": 25.6}, "B2GP-PLYP-D3(BJ) against ωB97M-V": {"on_each_member's_sign": {"agree": 7, "disagree": 0}, "on_each_pair's_order": {"agree": 15, "disagree": 0, "too_close_to_tell": 6}, "mean_difference": -0.0729, "mean_absolute_difference_as_percent_of_the_mean_size": 0.7, "mean_absolute_difference_in_changes_between_members_as_percent_of_their_mean_size": 30.8}, "CCSD(T) against ωB97M-V": {"on_each_member's_sign": {"agree": 7, "disagree": 0}, "on_each_pair's_order": {"agree": 15, "disagree": 0, "too_close_to_tell": 6}, "mean_difference": 0.0743, "mean_absolute_difference_as_percent_of_the_mean_size": 0.8, "mean_absolute_difference_in_changes_between_members_as_percent_of_their_mean_size": 34.2}}}, {"quantity": "the threshold at 0 K of dissociative attachment, with the electron on what remains, in eV", "methods_and_checks": ["A threshold is the least energy that an electron has to bring for the parts at rest, with no barrier or resonance calculated, and a negative one means that the step gives out energy. Single points in PySCF, in a triple-zeta basis with diffuse functions (quadruple zeta for CCSD(T)), on ωB97X-D3(BJ) structures, with a shared spin–orbit shift and, unless the value is vertical, zero-point energy. A member may never have been made. Each ion has the lowest form that any start reached. Other isomers weren't searched for, and may lie lower. Thresholds of attachment aren't checked against measurements."], "members": [{"member": "e⁻ + BH2(OtBu) → BH(OtBu)⁻ + H", "ωB97M-V": 4.35, "PBE0-D3(BJ)": 4.29, "r²SCAN-D4": 4.29}, {"member": "e⁻ + AlH2(OtBu) → AlH(OtBu)⁻ + H", "ωB97M-V": 2.43, "PBE0-D3(BJ)": 2.31, "r²SCAN-D4": 2.41, "B2GP-PLYP-D3(BJ)": 2.48, "CCSD(T)": 2.39}, {"member": "e⁻ + GaH2(OtBu) → GaH(OtBu)⁻ + H", "ωB97M-V": 1.77, "PBE0-D3(BJ)": 1.73, "r²SCAN-D4": 1.78, "B2GP-PLYP-D3(BJ)": 1.83, "CCSD(T)": 1.82}, {"member": "e⁻ + SiH2(OtBu) → SiH(OtBu)⁻ + H", "ωB97M-V": 1.94, "PBE0-D3(BJ)": 1.93, "r²SCAN-D4": 1.99, "B2GP-PLYP-D3(BJ)": 2.04, "CCSD(T)": 1.96}, {"member": "e⁻ + PH2(OtBu) → PH(OtBu)⁻ + H", "ωB97M-V": 2.43, "PBE0-D3(BJ)": 2.38, "r²SCAN-D4": 2.39, "B2GP-PLYP-D3(BJ)": 2.44, "CCSD(T)": 2.41}, {"member": "e⁻ + AsH2(OtBu) → AsH(OtBu)⁻ + H", "ωB97M-V": 1.86, "PBE0-D3(BJ)": 1.84, "r²SCAN-D4": 1.85, "B2GP-PLYP-D3(BJ)": 1.87, "CCSD(T)": 1.85}, {"member": "e⁻ + SbH2(OtBu) → SbH(OtBu)⁻ + H", "ωB97M-V": 1.43, "PBE0-D3(BJ)": 1.4, "r²SCAN-D4": 1.44, "B2GP-PLYP-D3(BJ)": 1.44, "CCSD(T)": 1.43}]}]}